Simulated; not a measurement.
{"formula": "Ag2Ga4Al", "space_group": "R-3m", "property": "electric field gradients and quadrupole couplings", "method": {"name": "r²SCAN", "program": "dft", "known_error": "In our tests on 74 crystals, 83 quadrupole couplings of various elements lay typically 10% from the measured ones, and within 25% four times in five, though small ones can be far off."}, "notes": ["The gradients are for atoms at rest. Vzz is the tensor's principal value of largest size. A coupling is the size of eQVzz/h, for the isotope's tabulated quadrupole moment Q (Stone, IAEA, INDC(NDS)-0833, 2021). A site's number counts its element's sites in the structure's order."], "caution": "Some of these results are doubtful; see the notes after them.", "values": {"sites": {"Ag": {"Vzz_1e21_V_per_m2": -1.27, "asymmetry": 0.0}, "Ga1": {"Vzz_1e21_V_per_m2": -5.8, "asymmetry": 0.0, "isotope": "69Ga", "quadrupole_coupling_size_MHz": 24.0, "highest_NQR_line_MHz": 12.0}, "Ga2": {"Vzz_1e21_V_per_m2": -6.59, "asymmetry": 0.0, "isotope": "69Ga", "quadrupole_coupling_size_MHz": 27.3, "highest_NQR_line_MHz": 13.6}, "Al": {"Vzz_1e21_V_per_m2": -1.82, "asymmetry": 0.0, "Vzz_axis": "along c", "isotope": "27Al", "quadrupole_coupling_size_MHz": 6.47, "highest_NQR_line_MHz": 1.94}}}, "structure": {"cell": {"a": 3.078, "c": 44.198}, "sites": [["Ag", "6c", 0, 0, 0.239], ["Ga", "6c", 0, 0, 0.1434], ["Ga", "6c", 0, 0, 0.3797], ["Al", "3a", 0, 0, 0]], "relaxed_in": "r²SCAN", "starting_structure": "a calculated one from the Alexandria database"}, "ground_state": {"method": "r²SCAN", "program": "dft", "energy_above_hull_meV_per_atom": 97, "magnetic_order": "none"}, "notes_on_the_results": {"notes": ["By Löwdin's projections, Al's p orbital along the axis of Vzz holds 0.69 electrons, and the two across it 0.61 each on average. These counts move charge from anions to cations, so they compare only between sites with like neighbours, and to about 0.03 electron. In our tests an imbalance of under 0.2 electron followed the gradient poorly.", "At Ag, Ga1 and Ga2, a coarser mesh of k-points may change the gradient by up to a quarter, or by 0.04 × 10²¹ V/m² where it is small."]}, "run_times": {"this_property": ["r²SCAN single point with electric field gradients (7 atoms, 3,698 k-points): 14 s on 16 vCPUs (AMD EPYC).", "r²SCAN single point with electric field gradients (7 atoms, 1,922 k-points): 27 s on 4 vCPUs (AMD EPYC).", "r²SCAN single point (7 atoms, 1,024 k-points): 18 s on 4 vCPUs (AMD EPYC).", "Together these used 6.7 vCPU-minutes."]}}